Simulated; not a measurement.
{"formula": "Ba3Mg4Ga4", "space_group": "Immm", "property": "relaxed structure and formation energy", "method": {"name": "r²SCAN", "program": "dft", "known_error": "On alloys and other crystals with few anions or none in our tests, it missed measured formation enthalpies by 0.05 eV per atom and volumes by 1.5% on average. Its competing phases and elements may have used any of our builds. Put on one zero, their energies agreed within 0.13 meV per atom in nine of ten, but about one magnetic run in fifty ended in another state."}, "notes": ["A learned potential took the relaxation's first steps, and DFT finished it. No distortion of lower symmetry was looked for, except any that an order of spins or orbitals brings, so the crystal may be unstable against one.", "The hull is built from a list of measured and predicted phases of these elements, in the same method. Most of those were relaxed by a learned potential and then loosely by DFT, which in a few left the potential's cell as it was.", "The states at the Fermi level are averaged over about 0.1 eV.", "A label such as Ba1 counts that element's sites, in the structure's order.", "The formation energy is relative to bcc Ba, hcp Mg and α-Ga.", "Our list of phases has no other structure of this formula, so none was compared."], "values": {"formation_energy_eV_per_atom": -0.31, "energy_above_hull_meV_per_atom": 70, "cohesive_energy_eV_per_atom": 2.52, "band_gap_eV": 0.0, "states_at_fermi_level_per_eV_per_atom": 0.71, "unenhanced_sommerfeld_coefficient_mJ_per_K2_per_mol_of_atoms": 1.67, "density_g_per_cm3": 4.21, "volume_Å3_per_atom": 28.24, "magnetic_order": "none", "dimensions_of_bonding": 3, "is_polar": false, "nearest_neighbours_Å": {"Ga–Ga": 2.53, "Mg–Ga": 2.97, "Ba–Mg": 3.48, "Ba–Ga": 3.49}, "neighbours": {"Ba1": "6 Ga (2 at 3.52 and 4 at 3.59 Å) and 8 Mg at 4.00 Å", "Ba2": "6 Mg (4 at 3.48 and 2 at 3.56 Å), 6 Ga (4 at 3.49 and 2 at 3.50 Å) and 1 Ba at 4.26 Å [2 more Ga at 4.12 Å]", "Mg": "4 Ga (2 at 2.97, 1 at 3.00 and 1 at 3.01 Å), 1 Mg at 2.99 Å and 5 Ba (2 at 3.48, 1 at 3.56 and 2 at 4.00 Å) [2 more Mg at 3.67 Å]", "Ga1": "1 Ga at 2.53 Å, 2 Mg at 3.00 Å and 6 Ba (4 at 3.49 and 2 at 3.59 Å)", "Ga2": "6 Mg (4 at 2.97 and 2 at 3.01 Å) and 3 Ba (2 at 3.50 and 1 at 3.52 Å)"}, "lowest_mixture_of_other_formulas": [{"formula": "BaMgGa", "space_group": "P4/nmm", "share_of_atoms": 0.545, "formation_energy_eV_per_atom": -0.372, "structure_is_from": "OQMD"}, {"formula": "BaMg2Ga2", "space_group": "I4/mmm", "share_of_atoms": 0.455, "formation_energy_eV_per_atom": -0.389, "structure_is_from": "OQMD"}], "energy_above_that_mixture_meV_per_atom": 70}, "structure": {"cell": {"a": 4.92, "b": 7.755, "c": 16.284}, "sites": [["Ba", "2a", 0, 0, 0], ["Ba", "4j", 0.5, 0, 0.3692], ["Mg", "8l", 0, 0.307, 0.3292], ["Ga", "4h", 0, 0.1631, 0.5], ["Ga", "4i", 0, 0, 0.2163]], "relaxed_in": "r²SCAN", "before_relaxation": {"source": "a calculated one from the Alexandria database", "space_group": "Immm", "cell": {"a": 4.933, "b": 7.791, "c": 16.395}, "sites": [["Ba", "2a", 0, 0, 0], ["Ba", "4j", 0.5, 0, 0.3697], ["Mg", "8l", 0, 0.3072, 0.33], ["Ga", "4h", 0, 0.167, 0.5], ["Ga", "4i", 0, 0, 0.2174]]}}, "notes_on_the_results": {"notes": ["No lower state came from starting with parallel or opposed spins. The first, coarse run had moments, which died in the relaxation."]}, "run_times": {"relaxation_and_ground_state": ["The learned potential PET-MAD, first guess at the structure, which DFT may not use (11 atoms): 11 s on 4 vCPUs (Intel Xeon).", "r²SCAN single point, 6 runs (11 atoms): from 8 s (135 k-points, light settings) to 25 s (135 k-points, spin-polarised, light settings) on 4 vCPUs (AMD EPYC), summing to 90 s.", "r²SCAN single point, 5 runs: from 9 s (11 atoms, 320 k-points) to 25 s (22 atoms, 64 k-points, spin-polarised, light settings) on 16 vCPUs, summing to 85 s.", "r²SCAN relaxation, 2 runs (11 atoms, 135 k-points, spin-polarised, 5 steps): 12 to 21 s each on 16 vCPUs (AMD EPYC).", "r²SCAN single point with band energies (11 atoms, 135 k-points, bands at 136 k-points): 10 s on 16 vCPUs (AMD EPYC).", "Together these used 41 vCPU-minutes."]}}